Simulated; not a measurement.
{"material": "amorphous Ge₈₉Ti₁₁ oxide", "nominal_atomic_percent": {"Ge": 29.67, "O": 66.67, "Ti": 3.67}, "how_its_cells_were_made": "The learned potential PET-MAD-S 1.6 cooled 6 melts of about 100 atoms (starting temperature 3200 to 3900 K) at 70 to 85 K/ps, with its pressure corrected to DFT's, to 45% of their starting temperature, and then to 300 K in a few ps. VASP, in r²SCAN+rVV10 without spin, then relaxed each glass's atoms and volume at 0 K. Springs kept the hot anions from pairing. So fast a quench leaves more disorder than a real glass has, and the composition may really crystallise or unmix.", "cell": "Number 3 of 6. One cell's values scatter about the glass's.", "atoms_in_the_cell": {"Ge": 29, "O": 66, "Ti": 4}, "structure": {"method": "A learned potential's quench, last relaxed in r²SCAN+rVV10 by our DFT code.", "cubic_cell_side_angstrom": 11.26, "positions_angstrom": {"Ge": [[1.01, 9.04, 1.65], [0.05, 0.39, 5.53], [9.55, 1.29, 2.79], [9.96, 1.11, 8.11], [6.27, 2.94, 10.99], [0.48, 2.54, 0.97], [10.0, 5.17, 1.26], [8.31, 3.88, 8.67], [5.92, 1.64, 5.91], [5.98, 8.59, 1.17], [4.83, 11.25, 1.39], [6.26, 7.61, 7.5], [11.22, 5.33, 8.14], [2.91, 9.95, 3.83], [7.87, 7.76, 3.34], [1.52, 6.69, 10.59], [8.67, 7.59, 0.19], [2.83, 1.48, 5.46], [8.63, 9.1, 8.81], [6.46, 4.64, 6.16], [4.55, 10.0, 6.41], [8.44, 4.63, 3.83], [1.93, 10.12, 8.01], [4.41, 7.43, 10.25], [3.8, 4.72, 0.37], [6.95, 1.84, 2.66], [10.3, 9.16, 3.92], [1.27, 2.55, 7.41], [2.17, 0.18, 11.0]], "O": [[6.21, 8.0, 2.81], [6.66, 1.44, 4.4], [2.15, 5.13, 11.14], [6.85, 4.25, 4.5], [0.33, 6.5, 9.37], [10.51, 1.38, 1.33], [0.94, 2.09, 5.65], [3.56, 9.17, 5.24], [5.08, 7.85, 8.74], [4.48, 0.48, 5.71], [5.27, 1.48, 2.11], [6.93, 7.68, 11.25], [7.08, 9.95, 9.07], [10.9, 7.6, 4.6], [0.12, 1.98, 8.62], [8.62, 2.73, 3.33], [9.19, 11.06, 8.98], [2.74, 7.61, 9.79], [10.02, 4.5, 4.66], [9.9, 8.95, 7.56], [11.0, 6.29, 6.69], [4.53, 3.24, 11.03], [6.01, 9.07, 6.48], [1.54, 10.53, 9.66], [10.61, 0.51, 3.89], [1.41, 8.56, 7.41], [8.53, 2.11, 8.58], [9.93, 4.43, 8.86], [3.68, 10.25, 7.9], [4.87, 5.85, 10.83], [2.07, 0.14, 4.5], [7.93, 4.5, 7.1], [6.4, 1.36, 10.23], [1.7, 5.06, 4.4], [4.39, 8.38, 0.48], [8.49, 5.02, 2.11], [8.57, 9.16, 4.19], [11.11, 5.8, 2.49], [1.57, 1.83, 11.05], [3.89, 0.21, 11.18], [7.09, 3.01, 1.25], [5.48, 3.21, 6.56], [1.41, 2.96, 2.39], [1.28, 4.26, 7.7], [7.11, 4.1, 9.91], [10.73, 9.53, 2.29], [9.5, 6.1, 11.13], [6.59, 0.71, 7.23], [1.92, 8.7, 3.12], [9.38, 8.74, 10.35], [8.08, 0.49, 2.32], [7.86, 7.55, 8.17], [1.62, 10.59, 1.16], [5.76, 6.19, 6.56], [1.05, 0.03, 7.07], [11.15, 9.83, 5.32], [0.82, 7.68, 0.6], [8.89, 7.83, 1.9], [3.48, 2.69, 4.4], [2.92, 2.0, 7.19], [10.84, 3.91, 0.39], [3.72, 4.69, 2.12], [6.25, 10.3, 0.98], [8.2, 6.42, 4.36], [4.16, 10.3, 2.71], [9.84, 0.91, 6.4]], "Ti": [[2.61, 3.91, 3.33], [11.12, 8.18, 6.57], [7.25, 0.48, 8.91], [0.01, 5.74, 4.29]]}}, "density": {"method": "The volume that VASP's r²SCAN+rVV10 gave after the learned potential's quench.", "known_error": "It was 4% from the measured density (root mean square) in 45 oxide glasses and dense films.", "g_per_cm3": 3.9}, "thermal_conductivity": {"method": "Calculated by the harmonic theory of Allen and Feldman, in r²SCAN+rVV10 without spin, by our plane-wave PAW DFT code. That relaxed the cell's atoms again at its volume, to 0.003 eV/Å, and found its force constants by perturbation theory, at 500 eV and Γ. They were interpolated to 4×4×4 wavevectors, with the long-ranged forces of the Born charges. A mode's diffusivity sums its couplings to the others by the heat flux, and we gave that sum's delta function a Gaussian's standard deviation of 1.1 meV, which is four spacings of the lower half of the modes. The modes have Bose–Einstein statistics, and the structure is frozen at every temperature. Anharmonicity, the long free paths of sound waves, any electrons' heat and a film's interfaces are left out.", "known_error": "It usually reads low, and it failed its check on films. For about 55 bulk oxide glasses at room temperature, it gave a median 0.8 of the measured value, and 0.65 to 1.1 for eight in ten. About a quarter of those were measured as diffusivities, which we multiplied by our own heat capacities. For 19 oxide and nitride films the median was 0.8 too, but that range was 0.5 to 1.6, and it predicted the changes between one laboratory's films no better than assuming none. In–Zn and In–Ga–Zn oxides read 0.45 to 0.75, and no oxide of Hf or Zr could be checked. Other temperatures are nearly unchecked, and the cold values can be much lower still, as Si₃N₄'s was at 100 K.", "at_300_k_w_per_m_k": 0.666, "along_x_y_and_z_at_300_k_w_per_m_k": [0.619, 0.723, 0.657], "by_temperature_w_per_m_k": {"100 K": 0.405, "150 K": 0.516, "200 K": 0.585, "250 K": 0.632, "300 K": 0.666, "400 K": 0.713, "500 K": 0.741, "600 K": 0.758}}, "dielectric_response": {"method": "Perturbation theory in r²SCAN+rVV10 by our DFT code, on a shifted 2×2×2 mesh, with the ions' part from the harmonic modes at Γ. One soft mode can dominate that part in a cell.", "known_error": "These weren't themselves checked against measurements. In 356 oxide cells both constants were a median 2% above those of a method in VASP, whose static constant erred by about 25% against measured oxides. That one was 1.6 to 1.8 times too high for five of nine films with much La or Zr, and only 0.4 to 0.6 of the four highest measured constants, those of Nb₂O₅, SrTa₂O₆, LaLuO₃ and a bismuth borate.", "electronic_dielectric_constant": 3.0, "static_dielectric_constant": 8.09, "mean_born_charges_e": {"Ge": 3.46, "O": -1.76, "Ti": 4.01}}, "run_times": ["r²SCAN+rVV10 relaxation, perturbation theory with a field and Allen–Feldman sums in our DFT code (99 atoms): 608 s on 16 vCPUs (AMD EPYC)."]}